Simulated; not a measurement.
{"formula": "Co2As2O7", "space_group": "P-1", "property": "altermagnetism and spin splitting", "method": {"name": "r²SCAN+U (U = 2.3 eV on Co)", "program": "dft", "known_error": "Its classing of a given order agreed with a second analysis for all 137 antiferromagnets in our tests, so it is as sure as the calculated order and structure."}, "notes": ["These values belong to the calculated collinear order, which may well not be the real one, and another order would have others.", "The remaining notes are on the crystal's structure and ground state.", "In our tests on oxides, the gap in r²SCAN with a U missed measured ones by 0.5 eV on average, and was about as often too wide as too narrow.", "r²SCAN+U can choose the wrong magnetic order, or give one to a crystal that really has none."], "caution": "The crystal's structure or ground state is in some doubt; see the notes after the results.", "values": {"is_altermagnet": false, "largest_spin_moment_within_a_sphere_μB": 2.63}, "structure": {"cell": {"a": 5.338, "b": 7.686, "c": 16.084, "alpha": 82.45, "beta": 88.45, "gamma": 85.25}, "sites": [["Co", "2i", 0.0933, 0.7395, 0.2391], ["Co", "2i", 0.1184, 0.818, 0.563], ["Co", "2i", 0.2734, 0.392, 0.039], ["Co", "2i", 0.3463, 0.4011, 0.3668], ["Co", "2i", 0.4952, 0.0322, 0.1621], ["As", "2i", 0.0135, 0.7341, 0.775], ["As", "2i", 0.1965, 0.3776, 0.5761], ["As", "2i", 0.2084, 0.8214, 0.0268], ["As", "2i", 0.3781, 0.3887, 0.8285], ["As", "2i", 0.3782, 0.965, 0.3687], ["O", "1a", 0, 0, 0], ["O", "2i", 0.0593, 0.6267, 0.3611], ["O", "2i", 0.0522, 0.643, 0.0239], ["O", "2i", 0.0841, 0.2565, 0.3248], ["O", "2i", 0.0955, 0.5054, 0.7933], ["O", "2i", 0.153, 0.3288, 0.4797], ["O", "2i", 0.1434, 0.9413, 0.4398], ["O", "2i", 0.2145, 0.2459, 0.1519], ["O", "2i", 0.2658, 0.8384, 0.781], ["O", "2i", 0.248, 0.1947, 0.8256], ["O", "2i", 0.2816, 0.8387, 0.1266], ["O", "2i", 0.2756, 0.9536, 0.2711], ["O", "2i", 0.3374, 0.5668, 0.5738], ["O", "2i", 0.4037, 0.5567, 0.2457], ["O", "2i", 0.4114, 0.223, 0.6271], ["O", "2i", 0.4374, 0.4595, 0.9202], ["O", "2i", 0.4537, 0.8697, 0.6132], ["O", "2i", 0.4539, 0.8364, 0.9604]], "relaxed_in": "r²SCAN+U (U = 2.3 eV on Co)", "starting_structure": "a measured one from the Crystallography Open Database"}, "ground_state": {"method": "r²SCAN+U", "program": "dft", "energy_above_hull_meV_per_atom": 14, "magnetic_order": "antiferromagnetic", "kind_of_order_is_decided_in_this_method": false}, "notes_on_the_results": {"notes": ["In the calculated order, spins are opposed in all of the Co3–Co3 pairs at 3.18 Å and in all of the Co2–Co4 pairs at 3.21 Å. An element's sites are numbered as they come in the structure. The real crystal's pattern can be another.", "It isn't an altermagnet, since a translation takes one spin's atoms to the other's, which makes the two spins' bands the same at every k-point. None of the orders that were searched is one.", "The remaining notes are on the crystal's structure and ground state.", "The magnetic order is undecided, since the lowest states are too close to rank with confidence.", "The electrons with a U may settle in several states, and the search for others didn't end, so a lower one may have been missed."]}}